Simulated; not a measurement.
{"material": "P2₁/c MoO₂(10-1) on I4/mmm NbGa₃(112)", "family": "joints between two conductors", "design": {"substrate": "NbGa3", "film": "MoO2", "fit": 1}, "method": "One abrupt interface between two stoichiometric slabs in vacuum, at 0 K, with the film strained to the substrate. Indices are on the axes of each space group's standard setting. Each crystal was relaxed beforehand in r²SCAN+rVV10 in VASP. The learned potential PET-MAD ranked its faces and endings, and with D3 chose the arrangement, and but for magnetic metals and some other magnets set the film's thinning and inner displacements and each slab's far face, which DFT holds as they are. r²SCAN+rVV10 in our DFT code (PAW, 480 eV, dipole correction) relaxed up to 6 Å on each side of the interface, and the same atoms of each slab alone, for up to three pairs of endings. The values are those of the pair with the highest work of separation less the cost of its two cuts, which is the potential's less what the bare slabs gain in DFT.", "check_against_measurements": {"summary": "The works were compared with published values for 30 pairs. The 6 pairs of solid elements, whose values rest on estimated surface energies, were 0.27 J/m² off (root mean square), but the 24 of a metal on a carbide, nitride or boride, mostly measured as liquid drops and then raised by 28% (the median by which the solid metals' calculated surface energies exceed their liquids' measured surface tensions), were 1.3 J/m² too high on average, and their differences hardly beat predicting none (1.15 against 1.26 J/m²). The work functions of 41 faces, nearly all of elements, were 0.31 eV off, and 0.11 eV too low on average. Works between other compounds, and the distance, are unchecked. About a fifth of the library was added after this comparison: most of its magnets, ordered alloys and semimetals, every crystal of over 24 atoms, and those with Pr, Nd or a noble gas.", "properties": {"work of separation": {"bar": "missed, with an error in a change of 1.18 J/m², against a bar of 0.45 and 1.44 for predicting no change", "least_change_taken_as_resolved": "1.45 J/m²"}, "contact potential": {"bar": "missed, with an error in a change of 0.41 eV, against a bar of 0.30 and 0.82 for predicting no change", "least_change_taken_as_resolved": "0.45 eV"}}}, "warnings": ["MoO₂ is taken to have no magnetic order, and so has no spin here, whether or not r²SCAN would give it a moment.", "Nothing tests how far the two crystals would react in time, or whether this interface could be grown. Other faces, endings or oxygen contents can give very different values."], "substrate": {"formula": "NbGa3", "space_group": "I4/mmm", "lattice_lengths_A": [3.779, 3.779, 8.69], "face": "(112)", "cells_in_the_ending": 1, "outer_planes_before_relaxing": "NbGa₃, NbGa₃ at 2.3 Å", "on_the_relaxed_bare_face": "each element's outermost atom lies at a depth of 0.0 Å for Ga and 0.5 Å for Nb", "bare_work_function_eV": 4.36}, "film": {"formula": "MoO2", "space_group": "P2_1/c", "lattice_lengths_A": [5.534, 4.865, 5.636], "face": "(10-1)", "cells_in_the_ending": 1, "outer_planes_before_relaxing": "O₂, Mo₂ at 1.1 Å, O₂ at 2.2 Å, O₂ at 2.5 Å (the cut goes through a plane of O₃, and leaves it partly filled, with O₂)", "on_the_relaxed_bare_face": "each element's outermost atom lies at a depth of 0.0 Å for O and 1.3 Å for Mo", "note": "The lattice lengths are the unstrained crystal's, and the bare levels the strained film's.", "bare_work_function_eV": 6.31}, "fit": "1 cell of MoO₂(10-1) on 1 of NbGa₃(112), with [010] along [11-1], in 27.3 Å² and 54 atoms; the film is strained by +4.8% and −4.0% in the plane and −1.3% along its normal", "values": {"work_of_separation_J_per_m2": 1.65, "shortest_distance_across_A": 1.88, "contact_potential_eV": 1.95}, "standard_errors": {}, "definitions": {"work_of_separation_J_per_m2": "The energy to part the interface into two relaxed slabs, with the film still strained.", "shortest_distance_across_A": "The shortest distance between an atom of the substrate and one of the film.", "contact_potential_eV": "The film's work function less the substrate's, on the bare faces that join."}, "search": ["the learned potential PET-MAD, with D3's dispersion, relaxed 32 placings, and has a work of separation of 1.29 J/m² for this one", "NbGa₃ ends, before relaxing and in one cell of its face, in NbGa₃, NbGa₃ at 2.3 Å", "MoO₂ ends, before relaxing and in one cell of its face, in O₂, Mo₂ at 1.1 Å, O₂ at 2.2 Å, O₂ at 2.5 Å (the cut goes through a plane of O₃, and leaves it partly filled, with O₂)"], "other_endings": [], "bonding": "shortest distance across 1.88 Å (O–Ga, the film's atom first); contacts within 1.17 times their covalent radii and 0.7 Å of both atoms' shortest: O–Ga 3.7 per nm² at 1.88 Å, O–Nb 3.7 per nm² at 1.94 Å, Mo–Ga 7.3 per nm² at 2.88–2.95 Å", "structure": {"cell_A": [[5.101, 0.0, 0.0], [0.0, 5.344, 0.0], [0.0, 0.0, 40.32]], "symbols": "Nb Ga Ga Ga Nb Ga Ga Ga Nb Ga Ga Ga Nb Ga Ga Ga Nb Ga Ga Ga Nb Ga Ga Ga O O Mo Mo O O O O Mo Mo O O O O Mo Mo O O O O Mo Mo O O O O Mo Mo O O", "substrate_atoms": 24, "positions_from_the_learned_potential_A": [[3.24, 2.67, 7.86], [3.21, 5.34, 7.34], [0.66, 1.39, 7.69], [0.66, 3.96, 7.7], [4.6, 5.34, 9.99], [4.69, 2.67, 10.01], [2.07, 4.03, 9.97], [2.07, 1.31, 9.97], [0.9, 2.67, 12.28], [0.9, -0.0, 12.28], [3.45, 1.34, 12.28], [3.45, 4.01, 12.28], [2.29, 0.0, 14.52], [2.32, 2.67, 14.57], [4.85, 4.01, 14.57], [4.85, 1.33, 14.57], [3.75, 2.67, 16.87], [3.54, 5.34, 16.85], [1.16, 1.34, 16.84], [1.15, 4.0, 16.82], [5.02, 5.34, 19.05], [0.21, 2.67, 19.3], [2.52, 4.0, 19.12], [2.52, 1.3, 19.21], [3.77, 0.05, 32.98], [3.57, 2.67, 32.84], [3.87, 4.1, 31.6], [3.84, 1.29, 31.53], [5.01, 2.7, 30.74], [5.08, 0.01, 30.68], [2.43, 4.03, 30.45], [2.39, 1.32, 30.36], [1.33, 2.8, 29.27], [1.38, 5.22, 29.18], [0.33, 1.35, 28.27], [0.22, 3.98, 28.16], [2.8, 2.67, 28.03], [2.87, 5.3, 27.92], [3.92, 1.44, 26.94], [3.86, 3.85, 26.82], [4.92, 5.34, 25.89], [5.02, 2.61, 25.77], [2.48, 1.31, 25.59], [2.37, 3.92, 25.48], [1.29, 0.07, 24.58], [1.35, 2.48, 24.46], [0.26, 3.99, 23.54], [0.17, 1.24, 23.39], [2.68, 5.25, 23.14], [2.75, 2.56, 22.94], [3.98, 4.02, 22.27], [3.87, 1.08, 22.08], [4.73, 2.62, 21.14], [5.06, 5.17, 21.03]], "relaxed_positions_A": [[3.24, 2.67, 7.86], [3.21, 5.34, 7.34], [0.66, 1.39, 7.69], [0.66, 3.96, 7.7], [4.6, 5.34, 9.99], [4.69, 2.67, 10.01], [2.07, 4.03, 9.97], [2.07, 1.31, 9.97], [0.9, 2.67, 12.28], [0.9, 0.0, 12.28], [3.45, 1.34, 12.28], [3.45, 4.01, 12.28], [2.29, -0.0, 14.54], [2.29, 2.67, 14.59], [4.83, 4.01, 14.57], [4.83, 1.33, 14.57], [3.71, 2.67, 16.89], [3.47, 5.34, 16.93], [1.09, 1.33, 16.84], [1.1, 4.0, 16.84], [4.95, 5.33, 19.13], [0.24, 2.66, 19.27], [2.52, 4.0, 19.27], [2.52, 1.34, 19.22], [3.63, 0.14, 32.71], [3.43, 2.75, 32.56], [3.73, 4.18, 31.33], [3.7, 1.38, 31.25], [4.87, 2.78, 30.46], [4.94, 0.1, 30.4], [2.29, 4.11, 30.17], [2.25, 1.4, 30.08], [1.2, 2.88, 28.99], [1.25, 5.3, 28.9], [0.19, 1.43, 28.0], [0.09, 4.07, 27.89], [2.66, 2.75, 27.75], [2.73, 5.38, 27.64], [3.78, 1.52, 26.66], [3.72, 3.93, 26.54], [4.8, 5.42, 25.64], [4.91, 2.7, 25.54], [2.35, 1.38, 25.31], [2.25, 4.0, 25.2], [1.15, 0.14, 24.29], [1.22, 2.56, 24.16], [0.09, 4.05, 23.32], [-0.05, 1.33, 23.24], [2.51, 5.34, 22.82], [2.6, 2.64, 22.7], [3.81, 4.13, 21.92], [3.75, 1.16, 21.82], [4.87, 2.66, 21.09], [5.23, 5.31, 21.05]], "largest_force_eV_per_A": 0.042}, "run_times": ["structure search with the learned potential PET-MAD and D3 (54 atoms): 226 s on 16 vCPUs (AMD EPYC).", "r²SCAN+rVV10 relaxation of a slab in our DFT code, 3 runs (24 to 54 atoms): 62 to 379 s each on 16 vCPUs (Intel Xeon).", "r²SCAN+rVV10 single point of a slab in our DFT code, 3 runs (24 to 54 atoms): 27 to 84 s each on 16 vCPUs (Intel Xeon)."]}